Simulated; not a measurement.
{"formula": "RbMnAs", "space_group": "P4/nmm", "property": "infrared spectrum", "method": {"name": "r²SCAN+rVV10, from the harmonic vibrations at Γ and the Born charges, with those charges from Berry phases, and with the electronic permittivity in HSE06", "program": "dft", "known_error": "In our tests of r²SCAN on 200 measured infrared and Raman lines of 41 crystals, half of the frequencies were within 1.6% and nine in ten within 7%, soft ones worst, but no intensity was compared with a measurement; none of those tests was on a magnet."}, "notes": ["In our tests HSE06's electronic permittivity was 5% below the measured one in MnO, and 7 to 25% below PBEsol+U's in four oxides.", "By symmetry, the optical modes are 2A1g + B1g + 3Eg, seen in Raman spectra alone; and 2A2u + 2Eu, seen in infrared spectra alone.", "Only a few kinds of bond are examined in naming a mode's motion, so it may also stretch others.", "The lines are at their harmonic, transverse frequencies. Stability away from Γ wasn't calculated. Intensities are areas, averaged over directions and for a mole of the formula as it's written. A relative one has the largest as 100, and is null where symmetry forbids the line. Brackets give the direction of the field that is absorbed. Only the main shares of the kinetic energy are given.", "The remaining notes are on the crystal's structure and ground state.", "Without a U, the gap in r²SCAN+rVV10 of a compound with moments on an open d shell can be several times too narrow.", "r²SCAN+rVV10 can choose the wrong magnetic order, or give one to a crystal that really has none."], "values": {"infrared_active_lines": 4, "strongest_line_cm-1": 199, "its_intensity_km_per_mol": 290, "total_intensity_km_per_mol": 365, "highest_polar_longitudinal_frequency_cm-1": 231, "lines": [{"frequency_cm-1": 75, "symmetry": "Eg", "relative_intensity": null, "raman_active": true, "kinetic_energy": "Rb 89%"}, {"frequency_cm-1": 93, "symmetry": "Eu (⊥ c)", "relative_intensity": 8, "raman_active": false, "kinetic_energy": "Rb 60%, Mn 22%, As 18%"}, {"frequency_cm-1": 94, "symmetry": "A1g", "relative_intensity": null, "raman_active": true, "kinetic_energy": "Rb 96%"}, {"frequency_cm-1": 102, "symmetry": "A2u (∥ c)", "relative_intensity": 12, "raman_active": false, "kinetic_energy": "Rb 60%, As 29%"}, {"frequency_cm-1": 116, "symmetry": "Eg", "relative_intensity": null, "raman_active": true, "kinetic_energy": "As 52%, Mn 39%"}, {"frequency_cm-1": 158, "symmetry": "B1g", "relative_intensity": null, "raman_active": true, "kinetic_energy": "Mn 100%", "motion": "stretches Mn–As"}, {"frequency_cm-1": 162, "symmetry": "A1g", "relative_intensity": null, "raman_active": true, "kinetic_energy": "As 96%"}, {"frequency_cm-1": 198, "symmetry": "Eg", "relative_intensity": null, "raman_active": true, "kinetic_energy": "Mn 60%, As 38%", "motion": "stretches Mn–As"}, {"frequency_cm-1": 199, "symmetry": "Eu (⊥ c)", "relative_intensity": 100, "raman_active": false, "kinetic_energy": "Mn 52%, As 47%", "motion": "stretches Mn–As"}, {"frequency_cm-1": 226, "symmetry": "A2u (∥ c)", "relative_intensity": 5, "raman_active": false, "kinetic_energy": "Mn 64%, As 36%", "motion": "stretches Mn–As"}]}, "structure": {"origin_choice": 2, "cell": {"a": 4.381, "c": 8.14}, "sites": [["Rb", "2c", 0.25, 0.25, 0.3555], ["Mn", "2a", 0.75, 0.25, 0], ["As", "2c", 0.25, 0.25, 0.8271]], "relaxed_in": "r²SCAN+rVV10", "starting_structure": "a measured one from the Crystallography Open Database"}, "ground_state": {"method": "r²SCAN+rVV10", "program": "dft", "energy_above_hull_meV_per_atom": 0, "magnetic_order": "antiferromagnetic"}, "notes_on_the_results": {"notes": ["The Born charges, as means over directions and each element's atoms, are 1.11 for Rb, 1.20 for Mn and −2.32 for As. A line's dipole needn't follow from the mean Born charges, since their principal values run from 0.26 to 1.67 for Mn and from −2.71 to −1.54 for As."]}, "run_times": {"this_property": ["r²SCAN+rVV10 finite-difference Γ-point phonons with their ground state (12 atoms, 72 k-points, spin-polarised): 56 s on 16 vCPUs (AMD EPYC).", "r²SCAN+rVV10 single point with Berry-phase polarisation, 9 runs (12 atoms, 243 k-points, spin-polarised): 8 to 56 s each on 16 vCPUs, summing to 4.2 min.", "HSE06 single point (12 atoms, 32 k-points, spin-polarised): 25 s on 16 vCPUs (AMD EPYC).", "HSE06 DFPT permittivity and Born charges with their ground state (12 atoms, 32 k-points, 784-point k-mesh for the field's response in a reduced basis, 9-point k-mesh for the exact exchange in that response, spin-polarised): 83 min on 32 vCPUs (Intel Xeon).", "Together these used 46 vCPU-hours."]}}